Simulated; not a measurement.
{"formula": "Mn2Co2RhIrAl2", "space_group": "P-4m2", "property": "Bader charges", "method": {"name": "r²SCAN, with Bader's analysis of the density", "program": "our DFT code", "known_error": "In our tests on over 100 crystals, our DFT code's and VASP's mean charges of an element differed by 0.01 e in the median, and by about 0.3 e at most, in perchlorates, where our DFT code's match a calculation with all the electrons."}, "notes": ["Sites are numbered by element in the order of the structure's list, and are given only where an element's atoms differ by 0.05 e or more.", "A Bader charge is not an oxidation state: in a salt it's usually smaller, and in an alloy it also counts how the atoms share the space.", "Our own script averages the atoms' charges, and gives any maximum of the density on a bond between two like atoms of a non-metal or metalloid to those atoms.", "Electrons between the atoms, as in an electride, count as an atom's unless the density has a maximum there.", "The values leave out spin–orbit coupling.", "The remaining notes are on the crystal's structure and ground state.", "r²SCAN puts the magnetic metals Cr, Fe and Co too low in energy beside many of their compounds, so one that has been made can seem unstable, most of all where that element is among its competing phases.", "r²SCAN can give a metal moments that are too large, or that the real one lacks, and can choose the wrong order."], "structure": {"cell": {"a": 4.152, "c": 5.868}, "sites": [["Mn", "2g", 0, 0.5, 0.2502], ["Co", "1a", 0, 0, 0], ["Co", "1c", 0.5, 0.5, 0.5], ["Rh", "1b", 0.5, 0.5, 0], ["Ir", "1d", 0, 0, 0.5], ["Al", "2g", 0, 0.5, 0.7524]], "relaxed_in": "r²SCAN", "starting_structure": "a calculated one from the Open Quantum Materials Database"}, "values": {"mean_charges_e": {"Mn": 0.71, "Co": -0.54, "Rh": -1.91, "Ir": -2.42, "Al": 1.99}, "charges_of_unlike_sites_e": {"Co1": -0.6, "Co2": -0.48}, "mean_basin_volumes_Å3": {"Mn": 10.0, "Co": 13.5, "Rh": 20.5, "Ir": 23.1, "Al": 5.3}}, "ground_state": {"method": "r²SCAN", "program": "our DFT code", "energy_above_hull_meV_per_atom": 74, "magnetic_order": "ferromagnetic"}, "run_times": {"this_property": ["Our DFT code, r²SCAN single point with Bader charges (8 atoms, 864 k-points, spin-polarised): 3.7 min on 4 vCPUs (Intel Xeon)."]}}